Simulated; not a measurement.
{"formula": "Sr4MgAg3", "space_group": "Pmm2", "property": "optical response and colour of a metal", "method": {"name": "r²SCAN", "program": "dft", "known_error": "In our tests on 21 metals, its reflectance near 633 nm missed the measured one by 4 percentage points in the median, but by 19 to 28 in copper, TiN and AuAl₂, and in an earlier test by 38 in VN."}, "notes": ["The spectrum is that of independent particles, without local fields or spin–orbit coupling. The free electrons' damping isn't calculated, but taken as 0.1 eV. The transitions between bands are smeared by 0.1 eV, and their lifetimes, which would smooth peaks and dips, are left out.", "A reflectance is a flat surface's at normal incidence, and the colour is that of its mirror reflection in daylight. They and ε are means over polarisations. The film is free-standing and has that mean ε, and the sunlight is AM1.5G. The sphere is far smaller than the wavelength, and a value for a range is a mean over photon energy.", "r²SCAN puts the filled d bands of Ag too high, so any transitions from them begin too low, in a true metal by some tenths of an eV.", "The lowest plasmon is taken as the first energy at which ε₁ rises through zero with an ε₂ under 2, or under 5 if that zero is sharp. The strongest peak of energy loss can lie far higher."], "values": {"unscreened_plasma_energy_of_free_electrons_eV": 3.76, "least_unscreened_plasma_energy_over_polarisations_eV": 3.13, "polarisation_of_plasmon_and_onset": "along b", "lowest_plasmon_eV": 4.4, "interband_onset_eV": null, "width_of_clear_window_above_plasmon_eV": 0.0, "reflectance_percent": {"450 nm": 64, "550 nm": 66, "633 nm": 71, "650 nm": 72}, "permittivity_at_633_nm": {"ε1": -9.6, "ε2": 6.9}, "interband_ε2": {"0.5 eV": 69, "0.75 eV": 49, "1 eV": 27, "1.25 eV": 18, "1.5 eV": 12, "2 eV": 6.4, "3 eV": 2.9, "5 eV": 2.4}, "plasmonic_quality_−ε1/ε2_at_633_nm": 1.4, "colour_CIELAB": {"L*": 85, "a*": 1, "b*": 2, "C*": 2}, "sunlight_absorbed_by_an_opaque_piece_percent": 29, "daylight_through_a_10_nm_film_percent": 49, "width_of_hyperbolic_range_eV": 0.0, "absorption_of_a_small_sphere_in_water_um2_per_um3": {"400 to 700 nm": 51, "700 to 1350 nm": 5.8}, "mean_interband_ε2_from_800_to_2500_nm": 32}, "structure": {"cell": {"a": 4.567, "b": 4.775, "c": 12.268}, "sites": [["Sr", "1a", 0, 0, 0], ["Sr", "1b", 0, 0.5, 0.2683], ["Sr", "1c", 0.5, 0, 0.4773], ["Sr", "1d", 0.5, 0.5, 0.7812], ["Mg", "1a", 0, 0, 0.6904], ["Ag", "1b", 0, 0.5, 0.564], ["Ag", "1c", 0.5, 0, 0.199], ["Ag", "1d", 0.5, 0.5, 0.0675]], "relaxed_in": "r²SCAN", "starting_structure": "a calculated one from the Alexandria database"}, "ground_state": {"method": "r²SCAN", "program": "dft", "energy_above_hull_meV_per_atom": 26, "magnetic_order": "none"}, "notes_on_the_results": {"notes": ["The free electrons' plasma energy is 3.76 eV (3.6 along a, 4.5 along b and 3.1 along c). The plasmon is given for light polarised along b, where the crystal conducts best. With the transitions between bands, the lowest plasmon lies at 4.40 eV, where that polarisation's ε₁ rises through zero and ε₂, with the free electrons' part, is 1.4. By axis, the lowest plasmons are: 4.23 eV along a, 4.40 eV along b and 4.60 eV along c.", "Up to 8 eV, the mean ε₂ of the transitions between bands has a local peak of 2.9 at 5.4 eV. For light polarised along b, the ε₂ of the transitions between bands is already over 1 at 0.3 eV, the lowest energy that is looked at, so no onset is given. It is over 1 at the plasmon, so no clear window, in which it would stay under 1, opens there.", "At 633 nm, by axis, ε is −7.3 + 6.6i along a, −12 + 7.5i along b and −9.2 + 6.5i along c. Depending on the polarisation, it reflects 66% along a, 76% along b and 72% along c, a contrast of 11 points by the unrounded values.", "Between 0.5 and 5 eV, a small sphere of it in water absorbs with its most prominent peak at 3.32 eV, where its cross-section for each volume is 139 μm² per μm³ and ε is −2.9 + 1.8i for the polarisation that absorbs most. The sphere's plasmon needs ε₁ near −3.5 and a small ε₂.", "From 5.47 eV to 5.99 eV, ε₁ is negative for one polarisation and positive for another, and that is the widest of several such stretches. But to count as hyperbolic it has to be larger in size than ε₂ in both, and no such range is 0.05 eV wide. Within that stretch it comes nearest at 5.60 eV, where ε is 0.20 + 3.1i along a, −0.13 + 2.5i along b and 0.22 + 2.8i along c."]}, "run_times": {"this_property": ["r²SCAN single point with independent-particle optics (8 atoms, 240 k-points, 120-point k-mesh for the optics, 147 bands, k·p interpolation between the k-points): 2.0 min on 4 vCPUs (AMD EPYC)."]}}